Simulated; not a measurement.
{"formula": "Tl2AgF7", "space_group": "Cmmm", "property": "refractive index and optical absorption", "method": {"name": "r²SCAN by independent particles, moved to HSE06's gap, without excitons, local fields, phonons or spin–orbit coupling", "program": "dft", "known_error": "In our tests on 54 crystals with direct gaps over 1.2 eV, it missed the refractive index measured below the gap by 3% on average, while Abbe numbers were about a quarter too high, and absorption near the edge was often only half the measured."}, "notes": ["The onsets share the error of HSE06's gap. In our tests on ten halides of Tl or Pb, HSE06 without spin–orbit coupling missed the measured gap by 0.3 eV on average, either way.", "The remaining notes are on the crystal's structure and ground state.", "r²SCAN puts Cu's and Ag's filled d levels too high, so such a compound's gap is typically 1 to 2 eV too narrow, and can close.", "With spin–orbit coupling a gap in r²SCAN is usually too narrow, so it needn't be nearer the real one than the gap without."], "caution": "Some of these results are doubtful; see the notes after them.", "values": {"refractive_index_at_long_wavelengths": 1.64, "electronic_permittivity": 2.7, "refractive_index_at_589_nm": 1.67, "refractive_index_at_589_nm_by_polarisation": {"along a": 1.68, "along b": 1.69, "along c": 1.65}, "birefringence_at_long_wavelengths": 0.043, "birefringence_at_589_nm": 0.048, "abbe_number": 29, "onset_of_direct_absorption_at_1_per_μm_eV": 3.88, "onset_above_band_gap_eV": 1.03, "onset_of_direct_absorption_at_10_per_μm_eV": 5.1, "direct_absorption_at_589_nm_per_μm": 0, "efficiency_of_an_ideal_solar_cell_0.5_μm_thick_by_direct_absorption_percent": 1.2}, "structure": {"cell": {"a": 6.927, "b": 10.742, "c": 4.247}, "sites": [["Tl", "4i", 0, 0.1993, 0], ["Ag", "2c", 0.5, 0, 0.5], ["F", "2a", 0, 0, 0], ["F", "4j", 0, 0.24, 0.5], ["F", "8p", 0.1907, 0.3663, 0]], "relaxed_in": "r²SCAN", "starting_structure": "a calculated one from the Alexandria database"}, "ground_state": {"method": "r²SCAN", "program": "dft", "energy_above_hull_meV_per_atom": 71, "magnetic_order": "none"}, "notes_on_the_results": {"notes": ["Every transition is moved up by 1.46 eV, which makes the least direct gap 2.85 eV, as in HSE06. That is also its band gap.", "The transition across r²SCAN's least direct gap, at Γ, is forbidden or nearly so: its Kane energy 2|p|²/m is under 0.01 eV. The first transition at that point whose mean Kane energy is 1 eV or more lies 1.78 eV higher.", "Direct absorption that is under 1 per μm, but can still matter in a thick piece, begins at the least direct gap of 2.85 eV.", "Some polarisation reaches 1 per μm at 3.76 eV, and at 4.14 eV all of them do, a spread of 0.37 eV. By axis, it is first reached at 3.88 eV along a, 4.14 eV along b and 3.76 eV along c.", "Up to 10 eV, the mean ε₂, smoothed by 0.1 eV, has peaks of 1.7 at 6.8 eV, 1.7 at 8.7 eV and 1.9 at 9.9 eV.", "Sunlight (AM1.5G) offers 2.7 mA/cm² above the band gap of 2.85 eV, of which a film 500 nm thick on a mirror, with no reflection at its front, absorbs 0.5. With only the radiative loss of a perfect absorber with that gap, a film's efficiency would be 1.2%. That is as uncertain as the absorption near the edge.", "The shift exceeds the gap that it corrects, so the strength of the absorption near the edge is uncertain. If p, d or f levels of Tl form a band edge, spin–orbit coupling mixes them, which can brighten a weak or forbidden transition, though not one that parity forbids, and can shrink the spread between polarisations.", "Spin–orbit coupling, which is left out, narrows the least direct gap by 0.16 eV, and may move the onsets by as much. The Abbe number would be lower, with the edge so near to blue light."]}, "run_times": {"this_property": ["HSE06 single point with band energies (10 atoms, 147 k-points, bands at 5 k-points): 21 s on 16 vCPUs (Intel Xeon).", "r²SCAN single point with independent-particle optics (10 atoms, 120 k-points, 60-point k-mesh for the optics, 81 bands, k·p interpolation between the k-points): 69 s on 4 vCPUs (Intel Xeon).", "r²SCAN single point with independent-particle optics (10 atoms, 120 k-points, 1 k-point for the optics, 14 empty bands): 17 s on 4 vCPUs (Intel Xeon).", "Together these used 11 vCPU-minutes."]}}